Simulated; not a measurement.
{"formula": "LiCuPaS3", "space_group": "P2_1/m", "property": "magnetic ground state among collinear orders", "method": {"name": "r²SCAN", "program": "dft", "known_error": "On compounds of Ce, Yb and the actinides in our tests, it told rightly whether a magnet has a net moment or is an antiferromagnet in 29 of 41, and gave moments to 30 of 43 that have no magnetic order. Its competing phases and elements may have used any of our builds. Put on one zero, their energies agreed within 0.13 meV per atom in nine of ten, but about one magnetic run in fifty ended in another state."}, "notes": ["The moments are spins alone, and a site's is that within a sphere whose radius is about 0.4 of its atom's shortest bond.", "The values with spin–orbit coupling rest on a further run, with no atom moved and the spins started along c. All the others leave it out.", "Few compounds of Pa have been made, so a missing competing phase is likelier than usual.", "A partly filled 5f shell has several states in r²SCAN, and a calculation can end in one that is up to 0.1 eV per atom above the lowest, with another gap and another ranking of the magnetic orders.", "The moments on protactinium are the spins alone, without the orbital moment, which opposes the spin and is usually as large or larger. The real moments on protactinium, and their order, may be quite different, or they may vanish.", "r²SCAN puts the filled 5f levels of protactinium too high and the empty ones too low, so the real gap may be much wider than r²SCAN's.", "The ground state's two gaps alone don't show whether spin–orbit coupling has inverted the bands."], "caution": "Some of these results are doubtful; see the notes after them.", "structure": {"cell": {"a": 7.742, "b": 3.675, "c": 8.226, "beta": 103.5}, "sites": [["Li", "2e", 0.1443, 0.25, 0.1504], ["Cu", "2e", 0.5911, 0.25, 0.5902], ["Pa", "2e", 0.6874, 0.25, 0.2289], ["S", "2e", 0.0816, 0.25, 0.8369], ["S", "2e", 0.2685, 0.25, 0.4956], ["S", "2e", 0.5916, 0.25, 0.867]], "relaxed_in": "r²SCAN", "starting_structure": "a calculated one from the Alexandria database"}, "values": {"magnetic_order": "antiferromagnetic", "kind_of_order_is_decided_in_this_method": true, "net_moment_μB_per_formula_unit": 0.0, "site_moments_μB": {"Pa": [0.79, -0.79]}, "with_spin_orbit": {"sizes_of_spin_moments_μB": {"Pa": 0.72}}, "without_it_on_the_same_k_points": {"sizes_of_spin_moments_μB": {"Pa": 0.79}}}, "ground_state": {"method": "r²SCAN", "program": "dft", "energy_above_hull_meV_per_atom": 46}, "notes_on_the_results": {"notes": ["By their coarse meshes of k-points, the list's energies can be several meV off.", "Spins are parallel out to 6.05 Å, and opposed in all of the Pa–Pa pairs at 6.14 Å and in none at 6.92 Å. The spins form alternating (1 0 −1) layers, 6.3 Å apart.", "This is the lowest state found from 11 collinear starts. The list's distances and energies, per Pa, are from rougher runs with fewer k-points, on the structure relaxed from parallel spins. With the full k-points, and relaxed only where that promised a gain, this state lies 1.8 meV per Pa below parallel spins. Relaxing this order promised next to no gain, so its structure is the one to which the parallel start relaxed. The list leaves out further states, from −0.5 up."]}}